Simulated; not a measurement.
{"formula": "Ag3PO4", "space_group": "P-43n", "property": "an insulator's quasiparticle gap, with spin–orbit coupling", "method": {"name": "G₀W₀ with spin–orbit coupling, starting from the crystal as relaxed in r²SCAN", "program": "dft", "run_in": "G₀W₀ with spin–orbit coupling", "as_run": ["G₀W₀ from r²SCAN, by the DFT code, on the structure that r²SCAN relaxed in the DFT code, with the screening's full dependence on frequency and without phonons. Each band edge is then moved as spin–orbit coupling moves it in r²SCAN."], "by_quantity": ["band gap, least direct gap: G₀W₀ from r²SCAN, plus r²SCAN's shift by spin–orbit coupling"], "in_general": "One step of many-body perturbation theory corrects the band edges, usually r²SCAN's. With elements beyond Ni, each then moves as spin–orbit coupling moves it in r²SCAN. Excitons and phonons are left out. On 23 heavy-atom crystals it missed measured gaps by 0.2 eV on average and 0.9 at worst, mostly too wide. Beyond those, CsF's was 0.8 too narrow. Those tests extrapolated the basis, where this calculation takes the DFT code's correction for it, and their errors needn't hold where compact d or f levels form a band edge. The DFT code calculates the quasiparticle levels, and r²SCAN's with and without the coupling. Our own scripts extrapolate the first in k-points, apply the DFT code's correction for the incomplete basis, interpolate them onto the crystal's denser bands, and add the coupling's effect.", "caveats": ["No parameter was fitted to measurement, but r²SCAN is G₀W₀'s usual start here because it came nearest to measured gaps in tests, which may have included this crystal."]}, "notes": ["G₀W₀ from r²SCAN, by the DFT code, on the structure that r²SCAN relaxed in the DFT code, with the screening's full dependence on frequency and without phonons. Each band edge is then moved as spin–orbit coupling moves it in r²SCAN."], "caution": "Some of these results are doubtful; see the notes after them.", "values": {"band_gap_by_G₀W₀_plus_r²SCAN's_shift_by_spin–orbit_coupling_in_eV": 2.39, "least_direct_gap_by_G₀W₀_plus_r²SCAN's_shift_by_spin–orbit_coupling_in_eV": 2.52, "excess_of_the_least_direct_gap_over_the_band_gap_by_G₀W₀_plus_r²SCAN's_shift_by_spin–orbit_coupling_in_eV": 0.13}, "structure": {"cell": {"a": 6.019}, "sites": [["Ag", "6c", 0.25, 0.5, 0], ["P", "2a", 0, 0, 0], ["O", "8e", 0.1488, 0.1488, 0.1488]], "relaxed_in": "r²SCAN", "starting_structure": "a measured one from the Crystallography Open Database"}, "notes_on_the_results": {"notes": ["Band gap in G₀W₀, with spin–orbit coupling: 2.39 eV, indirect, from M to Γ. The least direct gap is 2.52 eV, at Γ. Without the coupling the band gap is 2.41 eV. The steps and the error that follow are of that gap.", "In r²SCAN, G₀W₀'s two edge states lie 0.59 eV apart. With bare exact exchange in place of r²SCAN's exchange and correlation they would lie 9.8 eV apart, so screening takes back 7.4 eV. The quasiparticles' weights Z are 0.76 at the top and 0.82 at the bottom.", "Convergence: 64 k-points, with the screening and the empty bands cut off at 100 eV, give an unconverged 1.68 eV between the final edge states. Extrapolating the mesh, from 32 and 64 points, changes that by +0.01 eV. The DFT code's own correction for the incomplete basis, taken from two further runs on that finer mesh, one without it and one with it and with the program's own choice of bands and screening cutoff, changes those states' separation by +0.72 eV. The numerical error is about ±0.29 eV, mostly from the basis. That error's share from the basis isn't measured for this crystal, but is taken as 40% of the correction, and at least 0.25 eV.", "G₀W₀ more than doubles r²SCAN's gap, so it depends more than usual on that start. In our tests on 14 such crystals (with an extrapolated basis), a start from HSE06 gave 0.1 to 1.3 eV more, with a median of 0.45. The compact d levels of Ag converge very slowly with the basis in GW, so where they form a band edge, the gap rests on the DFT code's correction for that basis, and may be off by a few tenths of an eV."], "on_the_method": {"caveats": ["The compact d levels of Ag converge very slowly with the basis in GW, so where they form a band edge, the gap rests on the DFT code's correction for that basis, and may be off by a few tenths of an eV.", "The numerical error is about ±0.29 eV, mostly from the basis. That error's share from the basis isn't measured for this crystal, but is taken as 40% of the correction, and at least 0.25 eV.", "G₀W₀ more than doubles r²SCAN's gap, so it depends more than usual on that start. In our tests on 14 such crystals (with an extrapolated basis), a start from HSE06 gave 0.1 to 1.3 eV more, with a median of 0.45."], "uncertainty_of_the_calculation": {"band gap": "0.29 eV"}}}, "run_times": {"this_calculation": ["G₀W₀@r²SCAN quasiparticle energies with their ground state (16 atoms, 32 k-points, 581 bands, 100 eV screening cutoff): 66 s on 4 vCPUs (Intel Xeon).", "G₀W₀@r²SCAN quasiparticle energies with their ground state (16 atoms, 4×4×4 k-mesh, 581 bands, 100 eV screening cutoff): 76 s on 16 vCPUs (Intel Xeon).", "G₀W₀@r²SCAN quasiparticle energies without the basis correction, with their ground state (16 atoms, 4×4×4 k-mesh, 581 bands, 100 eV screening cutoff): 78 s on 4 vCPUs (Intel Xeon).", "G₀W₀@r²SCAN quasiparticle energies with the basis correction, with their ground state (16 atoms, 4×4×4 k-mesh, 388 bands, 100 eV screening cutoff): 92 s on 4 vCPUs (Intel Xeon).", "r²SCAN single point with band energies (16 atoms, 5×5×5 k-mesh, bands at 6 k-points): 10 s on 4 vCPUs (Intel Xeon).", "r²SCAN+SOC single point with band energies (16 atoms, 5×5×5 k-mesh, with a search for the band edges over many further k-points): 17 s on 16 vCPUs (Intel Xeon).", "Together these used 41 vCPU-minutes."]}}